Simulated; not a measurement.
{"formula": "MoSi2", "space_group": "P6_222", "property": "point defect", "of": {"defect": "interstitial H"}, "method": {"name": "r²SCAN supercell at one k-point, searched from several starting structures in PBEsol, corrected for its size, and set against HSE06's band edges, with the energies of the states that are stable or nearly so from a larger supercell of 162 atoms", "program": "VASP 6.6.1, with our DFT code for the band edges and the permittivity, and pydefect 0.10.1 for the correction", "known_error": "Hydrogen's levels were 0.07 eV from measured ones on average in eight semiconductors; formation energies were 0.5 eV off for Schottky and Frenkel pairs, nearly all in halides, and a like calculation of neutral oxygen vacancies was 0.8 eV off; those tests had no larger supercell."}, "notes": ["Charges from +1 to −1 were calculated, in a supercell of 72 atoms whose images lie 10.3 Å apart. There, at one mean-value k-point, away from Γ, VASP relaxed 16 defect structures with PBEsol, and then, with r²SCAN, the best at each charge that the defect held. A relaxation stops, often at its first step in the second functional, once it is predicted to gain under 4 meV more in the first or 8 meV in the second, and that gain is counted. One that runs out of steps may have up to 50 meV left. The size correction (after Kumagai and Oba) uses a static permittivity of 47 to 55 by axis.", "H₂ is taken as no richer than at 1000 K and 1 bar, and all else is at 0 K.", "Only the nearest neighbours are listed, so longer bonds may be left out.", "The remaining notes are on the crystal's structure and ground state.", "A real form can lie above another if it is made at high pressure or temperature. DFT can also misrank two forms, as r²SCAN puts rutile above anatase, and hcp Co above bcc.", "In an intermetallic compound, boride, carbide or silicide of a transition metal, the gap in r²SCAN can be too wide as well as too narrow."], "structure": {"cell": {"a": 4.584, "c": 6.576}, "sites": [["Mo", "3c", 0.5, 0, 0], ["Si", "6i", 0.1639, 0.3278, 0]], "relaxed_in": "r²SCAN", "starting_structure": "a calculated one from the Materials Project"}, "values": {"host_band_gap_eV": 0.54, "stable_charges": [1, 0], "transition_levels": [{"charges": "+1/0", "above_valence_band_eV": 0.54, "below_conduction_band_eV": 0.0, "kind": "shallow donor"}], "formation_energy_with_fermi_level_at_valence_band_top_eV": {"+1": 2.3, "0": 2.84, "-1": 4.01}, "formation_energy_with_fermi_level_in_mid_gap_eV": 2.57, "growth_for_these_energies": {"favours_the_defect": "most", "chemical_potentials_from_elements_at_0_K_eV": {"H": -0.71}, "in_equilibrium_with": ["H₂ gas at 1000 K and 1 bar"]}}, "ground_state": {"method": "r²SCAN", "program": "our DFT code", "energy_above_hull_meV_per_atom": 30, "magnetic_order": "none"}, "notes_on_the_results": {"notes": ["Aligned by the mean electrostatic potential, HSE06's valence-band top lies 0.21 eV below r²SCAN's, and its conduction-band bottom 0.17 eV above r²SCAN's, whose gap is 0.16 eV with the supercell's settings. Unless it is said below, a deep level stays put while those edges move, so its depth changes by that edge's shift.", "With r²SCAN, VASP also relaxed the states that are stable or nearly so in a larger supercell, of 162 atoms whose images lie 13.2 Å apart, and corrected them likewise. That changed their energies by +0.01 eV at +1. The results include those changes, while the structures and any other state's energy are the first cell's. Counting from the valence-band top, the first cell alone gave (+1/0) shallow, under 0.01 eV from the conduction-band bottom by a hydrogen-like model.", "The level (+1/0) is shallow: no deeper state of its electron was found by a search that began in PBEsol, and a hydrogen-like model with a calculated band mass of 0.42 free-electron masses binds it by under 0.01 eV. No negative state was found to be stable in the gap (though the crossing (+1/−1) lies only 0.32 eV inside the conduction band).", "At a charge of +1, it has 2 Si at 1.80 Å and 2 Mo at 1.85 Å.", "At a charge of −1 it or the atoms near it can rearrange, but the best such structure that was found misses being stable by 0.63 eV where it comes nearest: it has 2 Si at 1.55 to 1.62 Å.", "The remaining notes are on the crystal's structure and ground state.", "The crystal lies 30 meV per atom above another structure of this formula, a measured one (COD 1010282) in space group I4/mmm."]}, "run_times": {"this_property": ["Our DFT code, r²SCAN single point (9 atoms, 100 k-points): 3 s on 4 vCPUs (Intel Xeon 6975P-C).", "Our DFT code, HSE06 single point with band energies (9 atoms, 144 k-points, bands at 1 k-point): 24 s on 16 vCPUs (AMD EPYC).", "Our DFT code, r²SCAN single point with band energies (9 atoms, 245 k-points, bands at 4 k-points): 6 s on 4 vCPUs (AMD EPYC).", "Our DFT code, r²SCAN DFPT Γ-point phonons, permittivity and Born charges with their ground state (9 atoms, 384 k-points, 1,152-point k-mesh for the density and further k-points of its own for the field's response): 2.8 min on 4 vCPUs (Intel Xeon Platinum 8488C).", "pydefect, finite-size charge corrections, 16 runs: 1 to 2 s each on 4 vCPUs (AMD EPYC), summing to 27 s.", "Its runs, timed or not, include those on the perfect crystal, and any on an element, but not those behind its hull of competing phases."]}}